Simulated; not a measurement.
{"formula": "Zr3IrCu2Al3", "space_group": "P-62m", "property": "relaxed structure and formation energy", "method": {"name": "r²SCAN", "program": "dft", "known_error": "On alloys and other crystals with few anions or none in our tests, it missed measured formation enthalpies by 0.05 eV per atom and volumes by 1.5% on average. Its competing phases and elements may have used any of our builds. Put on one zero, their energies agreed within 0.13 meV per atom in nine of ten, but about one magnetic run in fifty ended in another state."}, "notes": ["A learned potential took the relaxation's first steps, and DFT finished it. No distortion of lower symmetry was looked for, except any that an order of spins or orbitals brings, so the crystal may be unstable against one.", "The values with spin–orbit coupling rest on a further run, with no atom moved. All the others leave it out.", "The hull is built from a list of measured and predicted phases of these elements, in the same method. Most of those were relaxed by a learned potential and then loosely by DFT, which in a few left the potential's cell as it was.", "In our tests the cohesive energies of 22 transition metals missed by 0.4 eV per atom on average, and a compound carries its elements' errors in proportion.", "The states at the Fermi level are averaged over about 0.1 eV.", "The formation energy is relative to ω-Zr (lower in r²SCAN than its usual form), fcc Ir, fcc Cu and fcc Al.", "Our list of phases has no other structure of this formula, so none was compared."], "values": {"formation_energy_eV_per_atom": -0.666, "energy_above_hull_meV_per_atom": 4, "cohesive_energy_eV_per_atom": 5.42, "band_gap_eV": 0.0, "states_at_fermi_level_per_eV_per_atom": 0.73, "unenhanced_sommerfeld_coefficient_mJ_per_K2_per_mol_of_atoms": 1.73, "density_g_per_cm3": 7.37, "volume_Å3_per_atom": 16.86, "magnetic_order": "none", "formation_energy_with_spin_orbit_eV_per_atom": -0.665, "band_gap_with_spin_orbit_eV": 0.0, "states_at_fermi_level_with_spin_orbit_per_eV_per_atom": 0.74, "dimensions_of_bonding": 3, "is_polar": false, "nearest_neighbours_Å": {"Cu–Al": 2.52, "Ir–Al": 2.6, "Zr–Ir": 2.74}, "neighbours": {"Zr": "1 Ir at 2.74 Å, 4 Cu at 2.83 Å, 6 Al (2 at 3.00 and 4 at 3.14 Å) and 4 Zr at 3.41 Å", "Ir": "6 Al at 2.60 Å and 3 Zr at 2.74 Å", "Cu": "3 Al at 2.52 Å and 6 Zr at 2.83 Å", "Al": "2 Cu at 2.52 Å, 2 Ir at 2.60 Å, 2 Al at 2.80 Å and 6 Zr (2 at 3.00 and 4 at 3.14 Å)"}, "shortest_distances_of_other_pairs_Å": {"Cu–Cu": 3.79}, "lowest_mixture_of_other_formulas": [{"formula": "ZrCuAl", "space_group": "P-62m", "share_of_atoms": 0.537, "formation_energy_eV_per_atom": -0.475, "structure_is_from": "Alexandria"}, {"formula": "Zr6Ir5Al7", "space_group": "P6_3/mcm", "share_of_atoms": 0.36, "formation_energy_eV_per_atom": -1.01, "structure_is_by_analogy": true}, {"formula": "Zr6Cu16Al7", "space_group": "Fm-3m", "share_of_atoms": 0.058, "formation_energy_eV_per_atom": -0.39, "structure_is_from": "the Materials Project"}, {"formula": "Zr2IrCu", "space_group": "P2_1/m", "share_of_atoms": 0.044, "formation_energy_eV_per_atom": -0.639, "structure_is_from": "Alexandria"}], "energy_above_that_mixture_meV_per_atom": 4}, "structure": {"cell": {"a": 6.563, "c": 4.068}, "sites": [["Zr", "3f", 0.4181, 0, 0], ["Ir", "1a", 0, 0, 0], ["Cu", "2d", "1/3", "2/3", 0.5], ["Al", "3g", 0.754, 0, 0.5]], "relaxed_in": "r²SCAN", "before_relaxation": {"source": "a calculated one from the Open Quantum Materials Database", "space_group": "P-62m", "cell": {"a": 6.66, "c": 3.998}, "sites": [["Zr", "3f", 0.4168, 0, 0], ["Ir", "1a", 0, 0, 0], ["Cu", "2d", "1/3", "2/3", 0.5], ["Al", "3g", 0.7515, 0, 0.5]]}}, "notes_on_the_results": {"notes": ["The relaxed crystal is itself among the listed phases, one from OQMD.", "No lower state came from starting with parallel or opposed spins."]}, "run_times": {"relaxation_and_ground_state": ["The learned potential PET-MAD, first guess at the structure, which DFT may not use (9 atoms): 14 s on 4 vCPUs (AMD EPYC).", "r²SCAN single point, 11 runs: from 7 s (9 atoms, 243 k-points, light settings) to 25 s (18 atoms, 135 k-points, spin-polarised, light settings) on 4 vCPUs (AMD EPYC), summing to 2.6 min.", "r²SCAN single point, 3 runs (18 atoms, spin-polarised, light settings): from 22 s (180 k-points) to 23 s (162 k-points) on 16 vCPUs (AMD EPYC), summing to 67 s.", "r²SCAN relaxation (9 atoms, 324 k-points, 5 steps): 21 s on 4 vCPUs (AMD EPYC).", "r²SCAN single point with band energies (9 atoms, 360 k-points, bands at 134 k-points): 26 s on 4 vCPUs (AMD EPYC).", "r²SCAN single point with density of states (9 atoms, 175 k-points, 1,400-point k-mesh for the density of states): 22 s on 4 vCPUs (AMD EPYC).", "r²SCAN+SOC single point with density of states (9 atoms, 175 k-points, 1,400-point k-mesh for the density of states): 27 s on 16 vCPUs (AMD EPYC).", "Together these used 41 vCPU-minutes."]}}